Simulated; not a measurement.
{"formula": "KEuGe2O6", "space_group": "C2/c", "property": "effective masses", "method": {"name": "r²SCAN without spin–orbit coupling or phonons, as the bare bands' conductivity masses, averaged over each edge's carriers at 300 K", "program": "The DFT code and BoltzTraP2 26.3.1"}, "notes": ["A carrier's mass is the harmonic mean over directions.", "The distance to the next band is the least at one k-point, among the states within 0.1 eV of the edge.", "A density-of-states mass is that of one band with both spins which would hold as many carriers.", "Spin–orbit coupling on its heavy atoms can change the masses markedly.", "The moments are held in their order, which a real crystal may have lost at 300 K. Another order, even of nearly the same energy, can halve or double a heavy mass.", "Values are capped at 50 mₑ. A heavier mass is only rough, and the interpolation's noise can make it far too light.", "Coordinates of k are in the reciprocal axes of the conventional cell.", "The remaining notes are on the crystal's structure and ground state.", "r²SCAN puts Eu's filled 4f levels too high, which narrows the gap of a compound of divalent Eu or closes it, and its volume can be 5% too small. It also binds trivalent Eu too weakly, by about 0.6 eV for each Eu atom beyond its usual error, in our test against measurement.", "Beside the open 4f shell of trivalent Ce, Eu or Yb, the gap in r²SCAN usually opens at the 4f levels, and was 4 to 8 times too narrow in our tests on five oxides.", "r²SCAN can choose the wrong magnetic order, or give one to a crystal that really has none."], "caution": "Some of these results are doubtful; see the notes after them.", "structure": {"cell": {"a": 8.672, "b": 10.925, "c": 19.268, "beta": 102.25}, "sites": [["K", "4e", 0, 0.1052, 0.25], ["K", "8f", 0.1828, 0.3951, 0.5743], ["Eu", "4e", 0, 0.6423, 0.25], ["Eu", "8f", 0.1797, 0.2082, 0.0822], ["Ge", "8f", 0.0269, 0.0887, 0.5931], ["Ge", "8f", 0.1136, 0.4194, 0.3928], ["Ge", "8f", 0.2343, 0.3669, 0.2592], ["O", "8f", -0.0031, 0.0664, 0.3976], ["O", "8f", 0.0228, 0.3745, 0.06], ["O", "8f", 0.0742, 0.1546, 0.6808], ["O", "8f", 0.104, 0.326, 0.3162], ["O", "8f", 0.1088, 0.4254, 0.8717], ["O", "8f", 0.1313, 0.1671, 0.9573], ["O", "8f", 0.1948, 0.1176, 0.5553], ["O", "8f", 0.1936, 0.4894, 0.7243], ["O", "8f", 0.2467, 0.2511, 0.7979]], "relaxed_in": "r²SCAN", "starting_structure": "a measured one from the Crystallography Open Database"}, "values": {"electron_mass_mₑ": "over 50", "electron_masses_by_direction_mₑ": {"along b": 36, "along a": "over 50", "normal to the ab plane": "over 50"}, "electron_density_of_states_mass_mₑ": 11, "effective_density_of_conduction_states_at_300_K_per_cm3": 9.2e+20, "conduction_bottom_at": "zone-boundary point k = (0, 1, 0)", "distance_to_the_next_conduction_band_of_its_spin_eV": 0.0, "distance_to_the_conduction_bottom_of_the_other_spin_eV": 3.37, "hole_mass_mₑ": 29, "hole_masses_by_direction_mₑ": {"along b": 25, "at 18° from c": 28, "at 18° from the normal to the bc plane": 34}, "hole_density_of_states_mass_mₑ": 9.0, "effective_density_of_valence_states_at_300_K_per_cm3": 6.8e+20, "valence_top_at": "near k = (0.25, 0.17, −0.01)", "distance_to_the_next_valence_band_of_its_spin_eV": 0.0, "distance_to_the_valence_top_of_the_other_spin_eV": 0.64}, "ground_state": {"method": "r²SCAN", "program": "dft", "energy_above_hull_meV_per_atom": 0, "magnetic_order": "ferromagnetic", "kind_of_order_is_decided_in_this_method": false}, "notes_on_the_results": {"notes": ["Electrons, whose edge lies at the zone-boundary point k = (0, 1, 0): 35.8 mₑ along b, 54 along a and 3300 normal to the ab plane, with a harmonic mean of 64. Their density-of-states mass, that of one band with both spins which would hold as many carriers as all their valleys do, is 11.0 mₑ. Two bands of one spin meet at the edge, to within 5 meV. The other spin's edge lies about 3.37 eV higher.", "HSE06 puts the valence top at zone-boundary point k = (0, 1, 0), so the holes' masses may differ from these.", "The gap of these bands, 0.44 eV, is well under HSE06's, 3.29, so their edges may be other states than the real ones, or have other shapes.", "The interpolation failed our checks on a uniform k-mesh of 72 points, so these masses are from one of 192, with any finer points near the band edges.", "The remaining notes are on the crystal's structure and ground state.", "Its Eu has a moment of about 6 μB, which marks it as trivalent, or nearly so. The real trivalent ion has no moment in its ground state, since its orbital moment, which is left out here, cancels its spin. r²SCAN also puts its one empty majority-spin 4f level at or just above the Fermi level, which closes any real gap or makes it far too narrow.", "The magnetic order is undecided, since the lowest states are too close to rank with confidence.", "The gap depends on the order: in r²SCAN and on the same k-points, another state, with opposed spins and no net moment, has a gap that is 0.08 eV wider."], "on_the_method": {"known_error": "We have no test on magnets or on bands as narrow as its electrons' and holes', whose masses depend strongly on the functional, and whose real carriers often hop as small polarons."}}, "run_times": {"this_property": ["r²SCAN single point with band energies, 16 runs (60 atoms, 50 k-points, spin-polarised): from 45 s (bands at 1 k-point) to 10 min (bands at 160 k-points) on 16 vCPUs, summing to 56 min.", "BoltzTraP2, band interpolation and Boltzmann transport, 2 runs (60 atoms, 22 bands): 5 s (32 irreducible k-points) and 8 s (287 irreducible k-points) on 4 vCPUs (AMD EPYC).", "Together these used 15 vCPU-hours."]}}